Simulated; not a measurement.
{"formula": "PdAs4", "space_group": "P2_1/c", "property": "plasma frequency and Fermi velocity", "method": {"name": "r²SCAN", "program": "The DFT code and BoltzTraP2 26.3.1", "known_error": "In our tests on 28 metals, its plasma frequencies missed the measured ones by 13% in the median and were mostly too high, most of all in the magnets Fe and FeSn, at 1.7 and 2.6 times the measured."}, "notes": ["BoltzTraP2 interpolated the bands from 297 irreducible k-points. The sums over the Fermi surface are at 300 K, without spin–orbit coupling. The plasma frequency is Drude's, unscreened. All electrons are taken to have one mean free path λ, which isn't calculated. Correlations that make electrons heavier are left out."], "values": {"plasma_frequency_eV": 3.95, "rms_fermi_velocity_1e5_m_per_s": 5.86, "resistivity_times_mean_free_path_1e-16_ohm_m2": 19.5, "lowest_plasma_frequency_eV": 3.42, "highest_plasma_frequency_eV": 4.35, "resistivity_times_mean_free_path_along_best_axis_1e-16_ohm_m2": 15.8, "resistivity_times_mean_free_path_along_worst_axis_1e-16_ohm_m2": 24.9}, "structure": {"cell": {"a": 5.312, "b": 5.268, "c": 7.401, "beta": 100.66}, "sites": [["Pd", "2a", 0, 0, 0], ["As", "4e", 0.213, 0.1872, 0.7481], ["As", "4e", 0.3755, 0.6572, 0.0756]], "relaxed_in": "r²SCAN", "starting_structure": "a calculated one, made by putting other elements into a structure from the Materials Project or the Crystallography Open Database and relaxing it with the learned potential PET-OMat"}, "ground_state": {"method": "r²SCAN", "program": "dft", "energy_above_hull_meV_per_atom": 43, "magnetic_order": "none"}, "notes_on_the_results": {"notes": ["The plasma frequency is 4.35 eV along b, 4.03 along a and 3.42 normal to the ab plane, with a root mean square of 3.95. On their own k-mesh, these sums have 0.35 states per eV and atom at the Fermi level.", "The resistivity times λ is 15.8 × 10⁻¹⁶ Ω m² along b, 19.7 at 2° from a and 24.9 at 2° from the normal to the ab plane, with a harmonic mean of 19.5."]}, "run_times": {"this_property": ["r²SCAN single point with band energies, 3 runs (10 atoms, 224 k-points): from 12 s (bands at 108 k-points) to 18 s (bands at 320 k-points) on 16 vCPUs (AMD EPYC), summing to 47 s.", "BoltzTraP2, band interpolation and Boltzmann transport, 2 runs (10 atoms, 4 bands): 3 s (108 irreducible k-points) and 4 s (297 irreducible k-points) on 4 vCPUs (AMD EPYC).", "Together these used 13 vCPU-minutes."]}}